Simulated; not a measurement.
{"case": "In in place of Al or Ga at the interface of AlAs on GaAs(001)", "method": "The results below are calculated by density functional theory, and not measured. Each follows the name of its functional. The learned potential PET-MAD relaxed 72 starting structures. From its lowest, r²SCAN in our DFT code (PAW, 500 eV, Gaussian smearing of 0.1 eV) relaxed 6 to 0.02 eV/Å on a shifted 3×3 k-mesh, and gave the listed sites' values on 5×5. The cell keeps the clean superlattice's size. HSE06, also in our DFT code, ran on the whole cell at r²SCAN's structures. Its value is its difference from r²SCAN on 2×2, added to r²SCAN's. Taking that on 2×2 with another shift instead moves the energies and shifts that are given by up to 0.01 eV. Band edges are the bulk crystal's in the same functional, placed in the cell by the potential at its atoms. For the lower density, only each region's lowest site, and any undistorted rival of a distorted one, were relaxed again by r²SCAN in a wider cell, with spin where they had it and values on 3×3. The meshes leave a change of under about 0.03 eV between the densities unresolved. A site has spin only where a moment is given. Nothing has spin–orbit coupling.", "check_against_measurements": "Eight partition energies, of B, P and As between Si or Ge and SiGe and of Be and Zn at junctions on GaAs and InP, were compared with values worked out from measured concentrations, after scaling to the measured alloy where that differed. r²SCAN had the preferred side right in all eight and missed them by 0.05 eV (root mean square), and HSE06 by 0.07 eV, against 0.12 eV for guessing no preference. Arsenic was tested only against Ge, and the values on Si are means over two ordered alloys, of which that with 25% Ge gave P no preference. No measurement tested the segregation energies to the interface itself, the shifts, the offsets, any interstitial, any other dopant or host, or any other sort of junction.", "numerical_checks": "In 13 cases at such junctions, r²SCAN single points in VASP came within 0.02 eV of our DFT code's for one segregation energy each and any shift, and a finer k-mesh moved those by up to 0.02 eV. A longer search found no lower site for that energy. In eight more, with Li, Na, Cu, Br, Tl, Pb, Sc and Cd, r²SCAN in VASP came within 0.03 eV.", "limits": "This is one ordered interface at 0 K, with one dopant atom in each cell. It has no steps, dislocations, vacancies, clusters or second phases, which can dominate a real sample, and nothing tests whether so much of the dopant would dissolve.", "interface": "Calculated figures here are r²SCAN's, unless another method is named. The cell is a coherent (001) superlattice of 28 Å of GaAs and 28 Å of AlAs, in the zinc-blende structure, at r²SCAN's lattice constant of GaAs (a = 5.667 Å). The AlAs is compressed by 0.2% in the plane. The two crystals share a plane of As at each interface, which is counted with the crystal below it. The atoms and the period were relaxed in r²SCAN from the ideal lattice's sites. No intermixed or stepped interface was tried, and there are no dislocations.", "definitions": "The segregation energy is that of the cell with In on the lowest site found at the interface, less that with it on the lowest found in one side's interior, both in place of Al or Ga. It is negative where the dopant prefers the interface, which reaches from about 4.5 Å under the boundary to 3.6 Å over it. The boundary is the height at which GaAs, below, meets AlAs. The energies in sites count from that lowest site at the interface. Every cell is neutral and has one dopant, so in an interior too the dopants form a sheet. Its carriers can pass to the other side, 1 to 2 nm away, so that reference isn't a bulk crystal's at a set Fermi level. The shift is the rise that the dopant gives to the bands of AlAs against those of GaAs, from the electrostatic potential at each side's deep atoms, followed along its slope to the boundary. Only one of the cell's two interfaces is doped. An offset is the edge of AlAs less that of GaAs. Sites that replace different atoms are compared at the chemical potentials that the crystals GaAs and AlAs set. It wasn't tried in place of As or as an interstitial, where it may lie lower.", "dopant_density_in_1e14_per_cm2": 1.56, "segregation_energy_eV": {"from the interior of GaAs": {"r2SCAN": -0.05, "HSE06": -0.05}, "from the interior of AlAs": {"r2SCAN": 0.01, "HSE06": 0.02}}, "band_offset_shift_eV": {"r2SCAN": 0.01, "HSE06": 0.01}, "lowest_site_at_the_interface": {"relaxed_in": "r2SCAN", "place": "the first atomic layer of AlAs", "sort": "in place of Al", "height_over_the_boundary_A": 1.4, "neighbours": "4 As at 2.59 Å", "replaces_atom": 81}, "partition_energy_eV": {"inside AlAs less inside GaAs": {"r2SCAN": -0.07, "HSE06": -0.07}}, "band_offsets_eV": {"r2SCAN": {"clean": {"valence": -0.5, "conduction": 0.34}, "doped": {"valence": -0.49, "conduction": 0.35}}, "HSE06": {"clean": {"valence": -0.5, "conduction": 0.22}, "doped": {"valence": -0.49, "conduction": 0.23}}}, "at_a_lower_density_in_r2SCAN": {"dopant_density_in_1e14_per_cm2": 0.78, "segregation_energy_eV": {"from the interior of GaAs": -0.05, "from the interior of AlAs": 0.02}, "band_offset_shift_eV": 0.01, "neighbours_at_the_interface": "4 As at 2.60 Å"}, "sites": [{"relaxed_in": "r2SCAN", "place": "the interior of GaAs", "sort": "in place of Ga", "height_over_the_boundary_A": -15.6, "neighbours": "4 As at 2.59 Å", "replaces_atom": 33, "counts_as_the_interface": false, "energy_eV": {"r2SCAN": 0.05, "HSE06": 0.05}}, {"relaxed_in": "r2SCAN", "place": "the eighth atomic layer of GaAs", "sort": "in place of Ga", "height_over_the_boundary_A": -9.9, "neighbours": "4 As at 2.59 Å", "replaces_atom": 49, "counts_as_the_interface": false, "energy_eV": {"r2SCAN": 0.05}}, {"relaxed_in": "r2SCAN", "place": "the fourth atomic layer of GaAs", "sort": "in place of Ga", "height_over_the_boundary_A": -4.3, "neighbours": "4 As at 2.58 Å", "replaces_atom": 65, "counts_as_the_interface": true, "energy_eV": {"r2SCAN": 0.06}, "band_offset_shift_eV": {"r2SCAN": 0.0}}, {"relaxed_in": "r2SCAN", "place": "the second atomic layer of GaAs", "sort": "in place of Ga", "height_over_the_boundary_A": -1.4, "neighbours": "4 As at 2.59 Å", "replaces_atom": 73, "counts_as_the_interface": true, "energy_eV": {"r2SCAN": 0.02, "HSE06": 0.02}, "band_offset_shift_eV": {"r2SCAN": 0.01, "HSE06": 0.01}}, {"relaxed_in": "r2SCAN", "place": "the first atomic layer of AlAs", "sort": "in place of Al", "height_over_the_boundary_A": 1.4, "neighbours": "4 As at 2.59 Å", "replaces_atom": 81, "counts_as_the_interface": true, "energy_eV": {"r2SCAN": 0.0, "HSE06": 0.0}, "band_offset_shift_eV": {"r2SCAN": 0.01, "HSE06": 0.01}}, {"relaxed_in": "r2SCAN", "place": "the interior of AlAs", "sort": "in place of Al", "height_over_the_boundary_A": 12.8, "neighbours": "4 As at 2.59 Å", "replaces_atom": 113, "counts_as_the_interface": false, "energy_eV": {"r2SCAN": -0.01, "HSE06": -0.02}}], "change_in_an_electrons_potential_energy": {"about": "In r²SCAN, with the dopant on that lowest site: the median over the other atoms in slices of 4 Å, against the deep atoms of GaAs.", "height_over_the_boundary_A": [-25, -22, -18, -14, -10, -6, -2, 1, 6, 10, 14, 18, 22, 26, 28], "eV": [0.0, 0.0, 0.0, 0.0, 0.0, 0.0, -0.01, -0.01, 0.01, 0.01, 0.01, 0.0, 0.0, 0.0, 0.0]}, "structures": {"about": "Cartesian positions in Å, both relaxed in r²SCAN. The doped one has the lowest site at the interface, and began from PET-MAD's relaxed structure. Atoms count from 1.", "cell": [[8.0147, 0.0, 0.0], [0.0, 8.0147, 0.0], [0.0, 0.0, 56.7718]], "boundary_z": 27.62, "clean": ["Ga -0.001 -0.002 0.704", "Ga -0.001 4.006 0.704", "Ga 4.006 -0.002 0.704", "Ga 4.007 4.006 0.704", "As 2.003 -0.002 2.121", "As 2.003 4.005 2.121", "As 6.010 -0.002 2.120", "As 6.010 4.005 2.121", "Ga 2.002 2.001 3.537", "Ga 2.002 6.009 3.536", "Ga 6.009 2.002 3.537", "Ga 6.010 6.009 3.536", "As -0.002 2.002 4.952", "As -0.002 6.009 4.953", "As 4.005 2.003 4.953", "As 4.006 6.010 4.952", "Ga -0.002 -0.002 6.369", "Ga -0.003 4.005 6.369", "Ga 4.004 -0.001 6.369", "Ga 4.004 4.007 6.369", "As 2.001 0.000 7.786", "As 2.001 4.007 7.786", "As 6.008 0.000 7.785", "As 6.008 4.008 7.785", "Ga 1.999 2.004 9.203", "Ga 2.000 6.011 9.202", "Ga 6.006 2.004 9.202", "Ga 6.007 6.011 9.202", "As -0.005 2.006 10.618", "As -0.004 6.013 10.618", "As 4.003 2.006 10.619", "As 4.004 6.014 10.618", "Ga -0.006 0.002 12.034", "Ga -0.006 4.010 12.035", "Ga 4.001 0.003 12.035", "Ga 4.001 4.011 12.035", "As 1.997 0.006 13.452", "As 1.998 4.013 13.452", "As 6.005 0.006 13.451", "As 6.005 4.013 13.451", "Ga 1.996 2.009 14.869", "Ga 1.997 6.017 14.868", "Ga 6.003 2.010 14.867", "Ga 6.005 6.017 14.868", "As -0.009 2.012 16.284", "As -0.007 6.018 16.284", "As 4.000 2.010 16.284", "As 4.001 6.019 16.284", "Ga -0.007 0.007 17.700", "Ga -0.007 4.015 17.701", "Ga 4.000 0.007 17.702", "Ga 4.000 4.014 17.700", "As 1.996 0.008 19.118", "As 1.997 4.015 19.118", "As 6.005 0.008 19.117", "As 6.003 4.016 19.117", "Ga 1.999 2.011 20.534", "Ga 1.999 6.019 20.534", "Ga 6.005 2.012 20.533", "Ga 6.006 6.020 20.534", "As -0.005 2.010 21.950", "As -0.005 6.018 21.950", "As 4.003 2.010 21.950", "As 4.003 6.017 21.951", "Ga -0.002 0.006 23.367", "Ga -0.002 4.014 23.366", "Ga 4.005 0.006 23.367", "Ga 4.005 4.013 23.367", "As 2.002 0.004 24.782", "As 2.001 4.011 24.782", "As 6.009 0.003 24.782", "As 6.009 4.012 24.782", "Ga 2.006 2.007 26.199", "Ga 2.006 6.014 26.198", "Ga 6.014 2.007 26.198", "Ga 6.013 6.014 26.199", "As 0.002 2.005 27.621", "As 0.003 6.012 27.620", "As 4.010 2.005 27.621", "As 4.009 6.013 27.621", "Al 0.005 0.001 29.037", "Al 0.005 4.009 29.037", "Al 4.012 0.001 29.038", "Al 4.012 4.008 29.037", "As 2.008 -0.002 30.459", "As 2.008 4.005 30.459", "As 6.016 -0.002 30.459", "As 6.016 4.006 30.459", "Al 2.010 2.001 31.881", "Al 2.010 6.008 31.881", "Al 6.017 2.002 31.881", "Al 6.017 6.009 31.881", "As 0.006 2.000 33.304", "As 0.006 6.007 33.303", "As 4.014 1.999 33.304", "As 4.014 6.007 33.304", "Al 0.007 -0.004 34.725", "Al 0.006 4.004 34.726", "Al 4.014 -0.004 34.726", "Al 4.013 4.003 34.726", "As 2.010 -0.005 36.148", "As 2.010 4.002 36.148", "As 6.018 -0.005 36.148", "As 6.017 4.002 36.148", "Al 2.009 1.999 37.570", "Al 2.009 6.006 37.570", "Al 6.017 1.998 37.570", "Al 6.016 6.006 37.570", "As 0.005 1.999 38.992", "As 0.005 6.006 38.992", "As 4.013 1.999 38.992", "As 4.012 6.006 38.992", "Al 0.003 -0.005 40.415", "Al 0.003 4.003 40.414", "Al 4.011 -0.005 40.414", "Al 4.011 4.002 40.414", "As 2.007 -0.004 41.837", "As 2.007 4.003 41.836", "As 6.014 -0.004 41.837", "As 6.014 4.003 41.836", "Al 2.005 1.999 43.259", "Al 2.005 6.006 43.259", "Al 6.012 2.000 43.259", "Al 6.012 6.007 43.259", "As 0.001 2.001 44.681", "As 0.001 6.008 44.681", "As 4.009 2.000 44.681", "As 4.009 6.008 44.681", "Al -0.001 -0.003 46.103", "Al -0.001 4.005 46.103", "Al 4.007 -0.003 46.103", "Al 4.007 4.004 46.103", "As 2.002 -0.001 47.525", "As 2.003 4.005 47.525", "As 6.011 -0.002 47.526", "As 6.010 4.006 47.525", "Al 2.002 2.002 48.948", "Al 2.002 6.009 48.947", "Al 6.009 2.002 48.948", "Al 6.010 6.010 48.948", "As -0.002 2.003 50.370", "As -0.001 6.010 50.370", "As 4.006 2.003 50.370", "As 4.006 6.010 50.370", "Al -0.001 -0.001 51.793", "Al -0.001 4.007 51.792", "Al 4.006 -0.001 51.792", "Al 4.006 4.007 51.792", "As 2.002 -0.001 53.215", "As 2.002 4.007 53.215", "As 6.009 -0.001 53.215", "As 6.010 4.006 53.215", "Al 2.002 2.003 54.637", "Al 2.002 6.010 54.637", "Al 6.010 2.003 54.637", "Al 6.010 6.010 54.637", "As -0.002 2.002 56.054", "As -0.001 6.009 56.054", "As 4.006 2.002 56.054", "As 4.006 6.010 56.054"], "doped": ["Ga -0.004 0.003 0.697", "Ga -0.004 4.010 0.697", "Ga 4.004 0.003 0.697", "Ga 4.004 4.010 0.697", "As 2.000 0.002 2.112", "As 2.000 4.010 2.112", "As 6.007 0.002 2.112", "As 6.007 4.010 2.112", "Ga 1.999 2.006 3.525", "Ga 1.999 6.013 3.525", "Ga 6.007 2.006 3.525", "Ga 6.007 6.013 3.525", "As -0.004 2.006 4.939", "As -0.005 6.013 4.940", "As 4.003 2.006 4.940", "As 4.003 6.013 4.940", "Ga -0.006 0.002 6.354", "Ga -0.005 4.009 6.354", "Ga 4.002 0.002 6.354", "Ga 4.002 4.009 6.354", "As 1.998 0.001 7.768", "As 1.998 4.009 7.769", "As 6.006 0.001 7.768", "As 6.006 4.009 7.768", "Ga 1.997 2.005 9.183", "Ga 1.997 6.012 9.183", "Ga 6.005 2.005 9.183", "Ga 6.005 6.012 9.183", "As -0.007 2.004 10.598", "As -0.007 6.012 10.598", "As 4.001 2.004 10.597", "As 4.001 6.012 10.597", "Ga -0.008 0.001 12.013", "Ga -0.008 4.008 12.012", "Ga 4.000 0.001 12.012", "Ga 4.000 4.008 12.010", "As 1.996 0.000 13.427", "As 1.997 4.008 13.425", "As 6.003 0.000 13.427", "As 6.002 4.008 13.425", "Ga 1.996 2.005 14.840", "Ga 1.996 6.010 14.840", "Ga 6.001 2.005 14.841", "Ga 6.001 6.010 14.841", "As -0.009 2.006 16.253", "As -0.009 6.009 16.253", "As 3.998 2.005 16.257", "As 3.998 6.010 16.257", "Ga -0.010 0.000 17.663", "Ga -0.010 4.007 17.670", "Ga 3.997 0.000 17.670", "Ga 3.997 4.007 17.674", "As 1.989 0.000 19.080", "As 1.991 4.007 19.088", "As 6.005 0.001 19.079", "As 6.003 4.008 19.088", "Ga 1.988 2.000 20.499", "Ga 1.988 6.015 20.498", "Ga 6.004 2.000 20.499", "Ga 6.004 6.016 20.497", "As -0.011 2.002 21.922", "As -0.012 6.015 21.921", "As 3.996 1.994 21.904", "As 3.996 6.022 21.903", "Ga -0.012 0.001 23.345", "Ga -0.012 4.009 23.335", "Ga 3.996 0.000 23.336", "Ga 3.997 4.009 23.293", "As 1.996 0.003 24.759", "As 2.015 4.010 24.721", "As 5.995 0.003 24.760", "As 5.977 4.009 24.723", "Ga 2.014 2.024 26.156", "Ga 2.017 5.997 26.154", "Ga 5.982 2.022 26.157", "Ga 5.980 5.997 26.155", "As -0.010 2.102 27.526", "As -0.010 5.919 27.523", "As 3.998 2.008 27.614", "As 3.998 6.014 27.614", "In -0.006 0.002 29.042", "Al -0.007 4.012 29.037", "Al 4.001 0.004 29.041", "Al 4.002 4.011 29.039", "As 2.097 0.005 30.561", "As 1.998 4.011 30.467", "As 5.906 0.005 30.561", "As 6.005 4.013 30.468", "Al 2.017 2.029 31.928", "Al 2.017 5.995 31.926", "Al 5.990 2.029 31.926", "Al 5.990 5.996 31.928", "As -0.004 2.013 33.327", "As -0.003 6.014 33.327", "As 4.005 2.032 33.366", "As 4.003 5.995 33.366", "Al -0.001 0.006 34.749", "Al -0.001 4.013 34.756", "Al 4.006 0.006 34.759", "Al 4.006 4.013 34.800", "As 1.999 0.006 36.176", "As 1.991 4.013 36.194", "As 6.013 0.007 36.176", "As 6.021 4.014 36.194", "Al 1.999 2.005 37.604", "Al 1.999 6.021 37.604", "Al 6.015 2.006 37.604", "Al 6.015 6.022 37.604", "As 0.000 2.006 39.028", "As 0.000 6.021 39.028", "As 4.007 2.008 39.019", "As 4.007 6.019 39.019", "Al 0.000 0.006 40.449", "Al 0.000 4.013 40.442", "Al 4.007 0.006 40.441", "Al 4.007 4.013 40.438", "As 2.005 0.006 41.864", "As 2.004 4.013 41.860", "As 6.009 0.006 41.864", "As 6.009 4.013 41.860", "Al 2.004 2.010 43.281", "Al 2.004 6.016 43.281", "Al 6.009 2.010 43.281", "Al 6.010 6.016 43.281", "As -0.001 2.010 44.699", "As -0.001 6.016 44.699", "As 4.007 2.010 44.701", "As 4.007 6.016 44.701", "Al -0.001 0.005 46.118", "Al -0.001 4.013 46.119", "Al 4.007 0.005 46.119", "Al 4.006 4.013 46.121", "As 2.003 0.005 47.538", "As 2.002 4.012 47.539", "As 6.010 0.005 47.538", "As 6.011 4.012 47.539", "Al 2.002 2.008 48.958", "Al 2.002 6.016 48.958", "Al 6.010 2.008 48.958", "Al 6.010 6.016 48.958", "As -0.001 2.008 50.378", "As -0.001 6.016 50.378", "As 4.006 2.008 50.377", "As 4.006 6.016 50.377", "Al -0.002 0.004 51.797", "Al -0.002 4.012 51.797", "Al 4.005 0.004 51.797", "Al 4.005 4.012 51.796", "As 2.002 0.004 53.216", "As 2.002 4.011 53.216", "As 6.009 0.004 53.217", "As 6.009 4.011 53.216", "Al 2.001 2.008 54.635", "Al 2.001 6.015 54.635", "Al 6.008 2.008 54.635", "Al 6.008 6.015 54.635", "As -0.003 2.007 56.050", "As -0.003 6.014 56.050", "As 4.005 2.007 56.050", "As 4.005 6.014 56.050"]}, "run_times": ["r²SCAN relaxation in our DFT code, 7 runs (160 atoms): 205 to 407 s each on 16 vCPUs (AMD EPYC, Intel Xeon).", "search of the dopant's sites with the learned potential PET-MAD (160 atoms): 136 s on 16 vCPUs (AMD EPYC).", "r²SCAN single point in our DFT code, 18 runs (2 to 160 atoms): 5 to 382 s each on 16 vCPUs (AMD EPYC).", "r²SCAN single point in our DFT code (160 atoms): 236 s on 60 vCPUs (Intel Xeon).", "HSE06 single point in our DFT code (160 atoms): 223 s on 60 vCPUs (Intel Xeon).", "HSE06 single point in our DFT code, 9 runs (160 atoms): 130 to 196 s each on 32 vCPUs (AMD EPYC).", "HSE06 single point in our DFT code, 2 runs (2 atoms): 8 to 9 s each on 16 vCPUs (AMD EPYC).", "r²SCAN relaxation in our DFT code, 4 runs (320 atoms): 137 to 275 s each on 32 vCPUs (AMD EPYC).", "r²SCAN single point in our DFT code, 4 runs (320 atoms): 230 to 480 s each on 32 vCPUs (AMD EPYC, Intel Xeon).", "r²SCAN band edges of a bulk crystal in our DFT code, 4 runs (2 atoms): 2 to 7 s each on 16 vCPUs (AMD EPYC).", "HSE06 band edges of a bulk crystal in our DFT code, 2 runs (2 atoms): 8 to 9 s each on 16 vCPUs (AMD EPYC)."]}